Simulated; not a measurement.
{"formula": "ZrO2", "space_group": "P4_2/nmc", "property": "point defect", "of": {"defect": "Mo on Zr's site"}, "method": {"name": "HSE06 supercell at one k-point, with the atoms relaxed from where r²SCAN left them after a search in PBEsol, and corrected for its size, with r²SCAN's changes of energy in a larger supercell of 144 atoms", "program": "VASP 6.6.1, with our DFT code for the band gap and the permittivities, and pydefect 0.10.1 for the correction", "known_error": "Twelve levels of V to Ni in five semiconductors, none an oxide or halide, lay 0.2 eV too near the valence band on average and up to 0.75; those tests had no larger supercell, no relaxation in the hybrid and no 4d or 5d guest. This method failed a later check on impurities of many sorts, though it would have passed without the cases in Ge. It missed 11 of 52 measured levels, and we allowed at most a fifth. With each missed one put at a band edge, it was off by 17% of the gap on average, and a guess of mid-gap by 24%. That leaves out 54 more, which it hadn't settled or hadn't been run for. Of the 33 in hosts other than Ge it missed 2, and was off by 9%, against that guess's 24%."}, "notes": ["Charges from +2 to −2 were calculated, in a supercell of 60 atoms whose images lie 9.6 Å apart. There, at one mean-value k-point, away from Γ, VASP relaxed 20 defect structures with PBEsol, and then, with r²SCAN, the best at each charge that the defect held. A relaxation stops, often at its first step in the second functional, once it is predicted to gain under 4 meV more in the first or 8 meV in the second, and that gain is counted. One that runs out of steps may have up to 50 meV left. The size correction (after Kumagai and Oba) uses a static permittivity of 18 to 75 by axis.", "Where Mo has a partly filled d or f shell, its levels are less sure, since its starting structures and spins come from semilocal functionals, and a hybrid too can misplace such a shell.", "Each charge's spin was chosen at a k-point that splits degenerate levels, and in PBEsol unless another came close there, so a higher one may be the true one. Only the nearest neighbours are listed, so longer bonds may be left out.", "The remaining notes are on the crystal's structure and ground state.", "The gap in r²SCAN is typically 20 to 30% too narrow, by our tests."], "caution": "Some of these results are doubtful; see the notes after them.", "values": {"host_band_gap_eV": 5.72, "stable_charges": [2, 1, 0, -1, -2], "transition_levels": [{"charges": "+2/+1", "above_valence_band_eV": 2.73, "below_conduction_band_eV": 2.98}, {"charges": "+1/0", "above_valence_band_eV": 3.01, "below_conduction_band_eV": 2.7}, {"charges": "0/-1", "above_valence_band_eV": 4.87, "below_conduction_band_eV": 0.85}, {"charges": "-1/-2", "above_valence_band_eV": 5.35, "below_conduction_band_eV": 0.36}], "capture_of_a_carrier": {"charge_before": 2, "captures": "electron", "zero_phonon_line_eV": 2.98, "relaxation_energy_eV": 1.07, "mean_phonon_energy_meV": 90, "huang_rhys_factor": 11.9, "classical_barrier_to_nonradiative_capture_eV": 0.85, "emission_peak_if_radiative_eV": 1.91, "emission_width_at_300_K_eV": 0.75}}, "structure": {"origin_choice": 2, "cell": {"a": 3.601, "c": 5.228}, "sites": [["Zr", "2a", 0.75, 0.25, 0.75], ["O", "4d", 0.25, 0.25, 0.0532]], "relaxed_in": "r²SCAN", "starting_structure": "a calculated one from the Materials Project"}, "ground_state": {"method": "r²SCAN", "program": "our DFT code", "energy_above_hull_meV_per_atom": 27, "magnetic_order": "none"}, "notes_on_the_results": {"notes": ["VASP then relaxed the perfect cell and five of the defect's structures in HSE06, on the same lattice. The perfect cell's atoms hardly moved. The valence-band top is the perfect cell's highest level, moved by r²SCAN's step from its k-point to the true top. The gap of 5.72 eV is HSE06's by our DFT code on r²SCAN's structure, plus the 0.01 eV by which relaxing widened it at the cell's k-point.", "With r²SCAN, VASP also relaxed the states that are stable or nearly so in a larger supercell, of 144 atoms whose images lie 12.7 Å apart, and corrected them likewise. That changed their energies by +0.24 eV at +2, +0.08 eV at +1, +0.01 eV at 0, +0.01 eV at −1 and +0.05 eV at −2. HSE06 wasn't run in that cell, and its energies at those charges are given the same changes. A still larger cell might move a level by up to as much again, either way.", "As the Fermi level rises through the gap, the defect's charge goes from +2 to +1, then 0, then −1, then −2. (+2/+1) lies 2.73 eV above the valence-band top and 2.98 eV below the conduction-band bottom. (+1/0) lies 3.01 eV above the valence-band top and 2.70 eV below the conduction-band bottom. (0/−1) lies 4.87 eV above the valence-band top and 0.85 eV below the conduction-band bottom. (−1/−2) lies 5.35 eV above the valence-band top and 0.36 eV below the conduction-band bottom.", "Counting from the valence-band top, the study from r²SCAN's energies, in HSE06's gap of 5.71 eV on r²SCAN's structure, has (+2/+1) at 2.89 eV; (+1/0) at 3.15 eV; (0/−1) at 5.09 eV; (−1/−2) at 5.37 eV.", "At a charge of +2, it has 8 O at 1.79 to 2.58 Å, where Zr had 8 O at 2.07 to 2.40 Å. At a charge of +1, with one unpaired electron and 89% of the atoms' spin on one Mo, it has 8 O at 1.87 to 2.53 Å, where Zr had 8 O at 2.07 to 2.40 Å. At a charge of 0, with two unpaired electrons and 92% of the atoms' spin on one Mo, it has 8 O at 2.00 to 2.42 Å, where Zr had 8 O at 2.07 to 2.40 Å. At a charge of −1, with one unpaired electron and 95% of the atoms' spin on one Mo, it has 8 O at 2.10 to 2.41 Å, where Zr had 8 O at 2.07 to 2.40 Å. At a charge of −2, it has 8 O at 2.21 to 2.46 Å, where Zr had 8 O at 2.07 to 2.40 Å.", "The defect's own relaxation in HSE06 gained 0.04 eV at +2, 0.01 eV at +1, 0.00 eV at 0, 0.04 eV at −1 and 0.23 eV at −2.", "At a charge of +2 the defect can capture an electron from the conduction-band bottom, which frees 2.98 eV. The atoms then move, by 2.0 amu^½ Å in mass-weighted distance, and give 1.07 eV to phonons, so the emission peaks at 1.91 eV. Of that relaxation, 0.39 eV is the correction for the cell's size, mostly for the ions' polarisation beyond it. The motion and its forces are only those within the cell. By the forces that set off that motion, the phonons' mean energy is 90 meV, and so the Huang–Rhys factor is 12. That makes the band 0.73 eV wide at half its height in the cold, and 0.75 eV at 300 K. The two states' parabolas cross 0.85 eV up, which is the classical barrier to capture without light. Any error in HSE06's gap passes into these energies. Stiff modes rule the phonons' mean energy, so the Huang–Rhys factor is a lower bound. This isn't the light of a transition within Mo's own d or f shells, which wasn't calculated. In our one test, HSE06 put the emission of C in GaN 0.6 eV too low.", "HSE06 often makes so wide a gap too narrow, by a few tenths of an eV or, in the widest, by over 2 eV, so levels may lie further from one edge or both than is given, and one just inside the true gap may be missed.", "The functionals r²SCAN, HSE06 and DD-RSH-CAM agree that this defect can turn positive (a donor level) or negative (an acceptor level), and that it is stable at a charge of +2, +1, 0, −1 and −2. A level counts here however deep it is, and needn't dope the crystal. Of the levels that can be compared, (0/−1) differs most: r²SCAN, HSE06 and DD-RSH-CAM put it 89%, 85% and 81% of the way up their gaps, and differ by 8% of the gap. These results aren't independent: each hybrid starts from r²SCAN's structures and spins and tries no other charge, and r²SCAN takes HSE06's band edges.", "Across a series of dopants on Zr's site in this crystal, r²SCAN, HSE06 and DD-RSH-CAM mostly agree on the trend of the levels that all three give as values. Among 11 dopants, 37 pairs of those levels have the same charges and lie at least 5% of the gap apart in some functional, and all three put 35 of these pairs in the same order. That leaves out any level that one of them doesn't settle, on which they may agree less. On whether a dopant can turn positive, negative, both or neither anywhere in the gap, they agree for 9 of the 9 whose stable charges all three give.", "The remaining notes are on the crystal's structure and ground state.", "The crystal lies 27 meV per atom above another structure of this formula, a measured one (COD 2300296) in space group P2_1/c."]}, "run_times": {"this_property": ["Our DFT code, r²SCAN single point (6 atoms, 150 k-points): 6 s on 4 vCPUs (Intel Xeon).", "Our DFT code, HSE06 single point with band energies (6 atoms, 72 k-points, bands at 4 k-points): 11 s on 16 vCPUs (AMD EPYC).", "Our DFT code, r²SCAN single point with band energies (6 atoms, 256 k-points, bands at 4 k-points): 9 s on 4 vCPUs (Intel Xeon).", "Our DFT code, r²SCAN DFPT Γ-point phonons, permittivity and Born charges with their ground state (6 atoms, 150 k-points, further k-points of its own for the field's response): 19 s on 4 vCPUs (AMD EPYC).", "pydefect, finite-size charge corrections, 28 runs: 1 to 3 s each on 4 vCPUs (AMD EPYC), summing to 65 s.", "Its runs, timed or not, include those on the perfect crystal, and the semilocal search for the defect's structures."]}}